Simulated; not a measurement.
{"formula": "Nb2C", "space_group": "Pnma", "property": "relaxed structure and formation energy", "method": {"name": "r²SCAN", "program": "dft", "known_error": "On alloys and other crystals with few anions or none in our tests, it missed measured formation enthalpies by 0.05 eV per atom and volumes by 1.5% on average. Its competing phases and elements may have used any of our builds. Put on one zero, their energies agreed within 0.13 meV per atom in nine of ten, but about one magnetic run in fifty ended in another state."}, "notes": ["A learned potential took the relaxation's first steps, and DFT finished it. No distortion of lower symmetry was looked for, except any that an order of spins or orbitals brings, so the crystal may be unstable against one.", "The hull is built from a list of measured and predicted phases of these elements, in the same method. Most of those were relaxed by a learned potential and then loosely by DFT, which in a few left the potential's cell as it was.", "In our tests the cohesive energies of 22 transition metals missed by 0.4 eV per atom on average, and a compound carries its elements' errors in proportion.", "The states at the Fermi level are averaged over about 0.1 eV.", "A label such as Nb1 counts that element's sites, in the structure's order.", "The formation energy is relative to bcc Nb and graphite."], "values": {"formation_energy_eV_per_atom": -0.591, "energy_above_hull_meV_per_atom": 0, "cohesive_energy_eV_per_atom": 7.42, "band_gap_eV": 0.0, "states_at_fermi_level_per_eV_per_atom": 0.2, "unenhanced_sommerfeld_coefficient_mJ_per_K2_per_mol_of_atoms": 0.48, "density_g_per_cm3": 7.78, "volume_Å3_per_atom": 14.07, "magnetic_order": "none", "dimensions_of_bonding": 3, "is_polar": false, "nearest_neighbours_Å": {"Nb–C": 2.18}, "neighbours": {"Nb1": "3 C (2 at 2.18 and 1 at 2.21 Å) and 12 Nb at 2.98 to 3.16 Å", "Nb2": "3 C (2 at 2.18 and 1 at 2.25 Å) and 12 Nb at 2.98 to 3.16 Å", "C": "6 Nb (4 at 2.18, 1 at 2.21 and 1 at 2.25 Å) [CNb₆ octahedron]"}, "lowest_mixture_of_other_formulas": [{"formula": "Nb3C2", "space_group": "Fddd", "share_of_atoms": 0.833, "formation_energy_eV_per_atom": -0.631, "structure_is_from": "Alexandria"}, {"formula": "Nb", "share_of_atoms": 0.167}], "energy_above_that_mixture_meV_per_atom": -65}, "measured": ["Measured on NbC0.5 (alloy, orthorhombic): Sommerfeld coefficient 0.559 mJ/(K²·mol of atoms).", "Measured on Nb2C (orthorhombic): Sommerfeld coefficient 0.28 mJ/(K²·mol of atoms) (low-temperature specific heat).", "Measured on NbC0.5 (alloy, orthorhombic): band gap 0 eV (a metal, no gap).", "Measured on Nb2C (hexagonal, P63/mmc): cohesive energy 8.1 eV per atom (atomization energy from thermochemical data at 298 K).", "Measured on Nb2C (phase not stated): density 7.85 g/cm³ (X-ray).", "Measured on Nb2C (phase not stated): density 7.8 g/cm³.", "Measured on Nb2C (phase not stated): density 7.83 g/cm³.", "Measured on Nb2C (phase not stated): formation enthalpy -45.4 kcal/mol (298 K).", "Measured on Nb2C (phase not stated): formation enthalpy -0.65641 eV/atom (298 K).", "Measured on Nb2C (β): formation enthalpy -195 kJ/mol (298.15 K)."], "structure": {"cell": {"a": 10.973, "b": 3.093, "c": 4.976}, "sites": [["Nb", "4c", 0.0461, 0.25, 0.246], ["Nb", "4c", 0.2033, 0.25, 0.7348], ["C", "4c", 0.3757, 0.25, 0.4902]], "relaxed_in": "r²SCAN", "before_relaxation": {"source": "a calculated one from the Materials Project", "space_group": "Pnma", "cell": {"a": 11.036, "b": 3.106, "c": 4.992}, "sites": [["Nb", "4c", 0.0463, 0.25, 0.2464], ["Nb", "4c", 0.203, 0.25, 0.7335], ["C", "4c", 0.3755, 0.25, 0.4896]]}}, "notes_on_the_results": {"notes": ["Through its 3 C, Nb1 shares edges with 3 Nb, and corners with 9 Nb (Nb–C–Nb 90 to 180°). Through its 3 C, Nb2 shares an edge with 1 Nb, and corners with 13 Nb (Nb–C–Nb 89 to 180°).", "Another structure of this formula, one from the Materials Project in space group P-3m1, lies 11 meV per atom above the crystal.", "The relaxed crystal is itself among the listed phases, one from the Materials Project, and the Materials Project or the COD lists a sample in its space group.", "No lower state came from starting with parallel spins.", "Its electrons could fill whole bands, but these overlap the next by at least 0.70 eV."]}, "run_times": {"relaxation_and_ground_state": ["r²SCAN single point, 5 runs (12 atoms): from 9 s (216 k-points, light settings) to 18 s (480 k-points) on 4 vCPUs (AMD EPYC), summing to 68 s.", "r²SCAN relaxation (12 atoms, 240 k-points, 5 steps): 8 s on 16 vCPUs (AMD EPYC).", "r²SCAN single point with band energies (12 atoms, 264 k-points, bands at 246 k-points): 10 s on 16 vCPUs (AMD EPYC).", "Together these used 9.3 vCPU-minutes."]}}